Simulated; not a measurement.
{"formula": "BaMgGa2Sn2", "space_group": "P-3m1", "property": "plasma frequency and Fermi velocity", "method": {"name": "r²SCAN", "program": "The DFT code and BoltzTraP2 26.3.1", "known_error": "In our tests on 28 metals, its plasma frequencies missed the measured ones by 13% in the median and were mostly too high, most of all in the magnets Fe and FeSn, at 1.7 and 2.6 times the measured."}, "notes": ["BoltzTraP2 interpolated the bands from 348 irreducible k-points. The sums over the Fermi surface are at 300 K, without spin–orbit coupling. The plasma frequency is Drude's, unscreened. All electrons are taken to have one mean free path λ, which isn't calculated. Correlations that make electrons heavier are left out.", "The remaining notes are on the crystal's structure and ground state.", "r²SCAN puts grey tin, the reference for Sn, about 0.1 eV per atom too far below white tin, the metal (against the real difference in Mehl et al., arXiv:2010.07168). So a metal's formation energy can be about 0.1 eV too high for each Sn atom, as our fit to measured intermetallics also finds, with a wide scatter. That changes its energy above the hull only where elemental Sn is a competing phase."], "structure": {"cell": {"a": 4.893, "c": 7.739}, "sites": [["Ba", "1a", 0, 0, 0], ["Mg", "1b", 0, 0, 0.5], ["Ga", "2d", "1/3", "2/3", 0.3547], ["Sn", "2d", "1/3", "2/3", 0.7175]], "relaxed_in": "r²SCAN", "starting_structure": "a calculated one from the Alexandria database"}, "values": {"plasma_frequency_eV": 4.26, "rms_fermi_velocity_1e5_m_per_s": 8.48, "resistivity_times_mean_free_path_1e-16_ohm_m2": 26.0, "lowest_plasma_frequency_eV": 1.9, "highest_plasma_frequency_eV": 5.04, "resistivity_times_mean_free_path_along_best_axis_1e-16_ohm_m2": 19.4, "resistivity_times_mean_free_path_along_worst_axis_1e-16_ohm_m2": 79.1}, "ground_state": {"method": "r²SCAN", "program": "dft", "energy_above_hull_meV_per_atom": 71, "magnetic_order": "none"}, "notes_on_the_results": {"notes": ["The plasma frequency is 5.04 eV in the ab plane and 1.90 along c, with a root mean square of 4.26. On their own k-mesh, these sums have 0.26 states per eV and atom at the Fermi level.", "The resistivity times λ is 19.4 × 10⁻¹⁶ Ω m² in the ab plane and 79.1 along c, with a harmonic mean of 26.0."]}, "run_times": {"this_property": ["r²SCAN single point with band energies, 2 runs (6 atoms, 320 k-points): 13 s (bands at 54 k-points) and 15 s (bands at 173 k-points) on 4 vCPUs (AMD EPYC).", "r²SCAN single point with band energies, 3 runs (6 atoms, 320 k-points): from 7 s (bands at 348 k-points) to 11 s (bands at 320 k-points) on 16 vCPUs (AMD EPYC), summing to 27 s.", "BoltzTraP2, band interpolation and Boltzmann transport, 3 runs (6 atoms, 6 bands): from 10 s (54 irreducible k-points) to 13 s (348 irreducible k-points) on 4 vCPUs (AMD EPYC), summing to 36 s.", "Together these used 11 vCPU-minutes."]}}